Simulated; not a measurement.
{"formula": "LaPTe", "space_group": "Pnma", "property": "electric field gradients and quadrupole couplings", "method": {"name": "r²SCAN+rVV10", "program": "dft", "known_error": "In our tests on 74 crystals, 83 quadrupole couplings of various elements lay typically 10% from the measured ones, and within 25% four times in five, though small ones can be far off."}, "notes": ["The gradients are for atoms at rest. Vzz is the tensor's principal value of largest size. A coupling is the size of eQVzz/h, for the isotope's tabulated quadrupole moment Q (Stone, IAEA, INDC(NDS)-0833, 2021). A site's number counts its element's sites in the structure's order.", "Spin–orbit coupling is left out, which can move the gradients at and beside Te. In our tests it moved some heavy elements' by next to nothing, and Bi's in Bi₂Se₃ by over half.", "The remaining notes are on the crystal's structure and ground state.", "Without spin–orbit coupling, a narrow gap in r²SCAN+rVV10 of a compound of Sb, Te, Hg or Tl can be too wide as well as too narrow."], "caution": "The crystal's structure or ground state is in some doubt; see the notes after the results.", "values": {"sites": {"La1": {"Vzz_1e21_V_per_m2": 8.01, "asymmetry": 0.5, "Vzz_axis": "towards a neighbouring Te", "isotope": "139La", "quadrupole_coupling_size_MHz": 39.9, "highest_NQR_line_MHz": 8.32}, "La2": {"Vzz_1e21_V_per_m2": 8.5, "asymmetry": 0.18, "Vzz_axis": "at 61° to its shortest bond (to P)", "isotope": "139La", "quadrupole_coupling_size_MHz": 42.3, "highest_NQR_line_MHz": 9.05}, "P": {"Vzz_1e21_V_per_m2": -12.6, "asymmetry": 0.61}, "Te1": {"Vzz_1e21_V_per_m2": 6.98, "asymmetry": 0.67}, "Te2": {"Vzz_1e21_V_per_m2": 2.5, "asymmetry": 0.57}}}, "structure": {"cell": {"a": 6.116, "b": 5.981, "c": 18.394}, "sites": [["La", "4c", 0.0194, 0.25, 0.1192], ["La", "4c", 0.4775, 0.25, 0.863], ["P", "8d", 0.176, 0.0584, 0.5035], ["Te", "4c", 0.0183, 0.25, 0.3088], ["Te", "4c", 0.4807, 0.25, 0.6796]], "relaxed_in": "r²SCAN+rVV10", "starting_structure": "a calculated one from the Alexandria database"}, "ground_state": {"method": "r²SCAN+rVV10", "program": "dft", "energy_above_hull_meV_per_atom": 15, "magnetic_order": "none"}, "notes_on_the_results": {"notes": ["The remaining notes are on the crystal's structure and ground state.", "Learned potentials relaxed some other structures of this formula and put them higher, and DFT didn't calculate them, so one may still be lower."]}, "run_times": {"this_property": ["r²SCAN+rVV10 single point with electric field gradients (24 atoms, 72 k-points): 25 s on 16 vCPUs (AMD EPYC)."]}}